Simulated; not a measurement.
{"formula": "Sr4BiPO", "space_group": "I4mm", "property": "lattice thermal conductivity", "of": {"temperature_K": 600}, "method": {"name": "the phonons' Boltzmann equation with three-phonon, four-phonon and isotope scattering, and wave-like tunnelling between branches, on forces from r²SCAN+rVV10", "program": "The DFT code, phono3py 4.13 and FourPhonon 1.3, with our own scripts for the force constants", "known_error": "In our tests near 300 K, some in PBEsol, crystals that were too anharmonic for this method or had imaginary modes came out at 0.3 to 4 times the measured value."}, "notes": ["Bi and P are ordered here on sites with like surroundings, over which a real sample may mix them at random. The conductivity is the ordered model's. Scattering by disorder is left out, so the disordered alloy's may be several times lower, above all where it mixes unlike masses.", "An element's sites are numbered in the order in which the structure lists them.", "Wavevectors q are in the reciprocal axes of the conventional cell.", "The vibrations are calculated without spin–orbit coupling, which can shift them with such heavy atoms.", "The remaining notes are on the crystal's structure and ground state.", "Without spin–orbit coupling, the gap in r²SCAN+rVV10 of a compound of Pb, Bi or Po can be far wider than the real one, as it is in PbTe and Bi₂Te₃.", "With spin–orbit coupling a gap in r²SCAN+rVV10 is usually too narrow, so it needn't be nearer the real one than the gap without."], "caution": "Some of these results are doubtful; see the notes after them.", "values": {"conductivity_W_per_m_K": null}, "structure": {"cell": {"a": 4.863, "c": 17.161}, "sites": [["Sr", "2a", 0, 0, 0], ["Sr", "2a", 0, 0, 0.3554], ["Sr", "4b", 0, 0.5, 0.1578], ["Bi", "2a", 0, 0, 0.8043], ["P", "2a", 0, 0, 0.5336], ["O", "2a", 0, 0, 0.142]], "relaxed_in": "r²SCAN+rVV10", "starting_structure": "a calculated one from the Alexandria database"}, "ground_state": {"method": "r²SCAN+rVV10", "program": "dft", "energy_above_hull_meV_per_atom": 3, "magnetic_order": "none"}, "notes_on_the_results": {"notes": ["The conductivity isn't settled, since at 600 K the calculated widths of its phonons are on average 11.7% of their frequencies, and we trust this perturbation theory only up to 8%. Without four-phonon scattering, whose calculated rates are unsure once they are so high, the mean width would be 5.0%. The fitted force constants give no imaginary phonon.", "The solution itself came to 0.81 W/(m K), as a mean over directions. That and the figures below may be far off, and count as no values. In our tests, crystals that were too anharmonic mostly came out at 0.4 to 0.9 times their measured conductivities, but CuI at 4 times. The force constants were fitted to the forces in 148 randomly displaced supercells, with Born charges found by perturbation theory with r²SCAN.", "By direction, the solution came to 0.87 W/(m K) in the plane of a and b, and 0.68 along c.", "The heat capacity is 1.41 MJ/(m³ K). In displacements as large as classical thermal motion's, the cubic forces are 24% of the harmonic ones. The strongest bonds set that figure, which says little of a loosely held atom. Over all the modes, most of which carry little heat, the phonons' widths are on average 11.7% of their frequencies, and would be 5.0% without four-phonon scattering. Four-phonon collisions make 29% of the scattering of those that carry the heat.", "Half of the heat is carried by phonons below 35 cm⁻¹, and nine tenths below 236, in a spectrum that reaches 422 and whose widest gap runs from 250 to 287. Half is carried by free paths of over 8.9 nm, in modes that hold 0.70% of the heat capacity. Half is carried by phonons that are faster than 2.3 km/s, and half by those that live longer than 3.6 ps. These medians follow whichever modes still carry the heat, so more scattering can raise them.", "By frequency, in steps of 50 cm⁻¹ from zero, the shares of the heat are 60, 14, 8, 5, 4, 0, 2 and 6%, with 1% above 400. By branch, counted from the lowest at each wavevector, the first 6 carry 21, 17, 24, 1, 4 and 2%, and the other 15 together 31%.", "These are the 8 modes with the largest shares of the heat on this mesh of 2,250 wavevectors, each with its number of equivalent wavevectors, its frequency, speed and lifetime, and their joint share: branch 3 at q = (0, 0, 1/5), ×2, 16 cm⁻¹, 4.0 km/s, 62 ps, 4.7%; branch 1 at q = (1/15, 0, 0), ×4, 11 cm⁻¹, 2.4 km/s, 66 ps, 4.5%; branch 3 at q = (1/15, 0, 1/5), ×8, 24 cm⁻¹, 3.9 km/s, 15 ps, 4.3%; branch 3 at q = (1/15, 0, 0), ×4, 19 cm⁻¹, 4.0 km/s, 20 ps, 4.0%; branch 2 at q = (0, 0, 1/5), ×2, 9 cm⁻¹, 2.3 km/s, 81 ps, 2.0%; branch 1 at q = (0, 0, 1/5), ×2, 9 cm⁻¹, 2.3 km/s, 81 ps, 2.0%; branch 1 at q = (1/15, 0, 1/5), ×8, 15 cm⁻¹, 2.4 km/s, 18 ps, 2.0%; branch 2 at q = (1/15, 0, 1/5), ×8, 15 cm⁻¹, 2.4 km/s, 17 ps, 1.9%. The modes nearest Γ also stand for the longer waves that the mesh misses, so their shares, and those of the lowest frequencies, depend on the mesh. The four-phonon rates are sampled at random, so the lifetime and share of a mode that is scattered mostly that way can be far off.", "It would be 41% higher without four-phonon scattering, the same with one isotope of each element, and 1% lower by relaxation times, which treat every collision as resisting the flow. Tunnelling between modes gives 24% of it, or 0.19 W/(m K), which is left out of the shares of the heat above. Our own correction for the longest sound waves, which phono3py's mesh samples poorly, gives 10% of the conductivity. In grains of 100 nm, whose walls scatter every phonon, it is 0.68 W/(m K), or 84% as much. That includes 0.19 W/(m K) of tunnelling, which was calculated again with the walls' scattering added to the modes' widths. Of the heat in those grains, tunnelling aside, half is carried below 55 cm⁻¹ and nine tenths below 341, and the lowest three branches carry 51%. With tunnelling, the conductivity within such a grain is 0.76 W/(m K) along a, 0.76 along b and 0.51 along c. Tunnelling isn't calculated again for the mean values without four-phonon scattering and with one isotope of each element, but is held at 0.19 W/(m K).", "By the fitted force constants, the lowest optical mode at Γ is 59 cm⁻¹, moving the atoms mostly perpendicular to c, with 70% of its kinetic energy on Sr (68% on Sr1) and 29% on Bi; and the lowest mode of the waves that double the cell, at q = (1/2, 1/2, 0), is 29 cm⁻¹, with 98% of its kinetic energy on Sr (64% on Sr1 and 24% on Sr3). Under 40 cm⁻¹ the fit can be off by tens of cm⁻¹, and can hide a weak instability. A mode can be low because its atoms are heavy, so these shares needn't show which atom is held most loosely.", "At 600 K its phonons are strongly damped. Heat then also shifts their frequencies, which is left out, and can change the value by a third or more.", "A separate calculation of its harmonic spectrum, by frozen waves, found no imaginary mode at its own wavevectors."]}, "run_times": {"this_property": ["Drawing of randomly displaced supercells: 1 s on 4 vCPUs (AMD EPYC).", "r²SCAN+rVV10 single point, 120 runs: from 7 s (28 atoms, 8 k-points) to 26 s (35 atoms, 3×3×3 k-mesh) on 16 vCPUs (AMD EPYC), summing to 20 min.", "r²SCAN+rVV10 single point, 32 runs (21 atoms, 12 k-points): 15 to 29 s each on 4 vCPUs (AMD EPYC), summing to 10 min.", "r²SCAN DFPT permittivity and Born charges with their ground state (7 atoms, 147 k-points, 1,176-point k-mesh for the density and further k-points of its own for the field's response): 52 s on 16 vCPUs (AMD EPYC).", "phono3py and FourPhonon, phonon Boltzmann transport with three-phonon scattering and randomly sampled four-phonon processes, after a fit of force constants to given forces (7 atoms, 2,250 three-phonon q-points): 3.6 min on 16 vCPUs (AMD EPYC).", "Together these used 7.3 vCPU-hours."]}}